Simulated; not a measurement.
{"material": "amorphous As₁₁Se₆₁Te₂₈", "nominal_atomic_percent": {"As": 11.0, "Se": 61.0, "Te": 28.0}, "how_its_cells_were_made": "A learned potential (a NEP) cooled 6 melts of about 100 atoms (starting temperature 1200 K) at 0.7 K/ps, under 0.3 GPa, and another, PET-MAD, annealed them. VASP, in r²SCAN+rVV10 without spin, then relaxed each glass's atoms and volume at 0 K. The melts were cooled under a load, which was chosen to bring six trial glasses near their measured densities. So fast a quench leaves more disorder than a real glass has, and the composition may really crystallise or unmix.", "cell": "Number 1 of 6. One cell's values scatter about the glass's.", "atoms_in_the_cell": {"As": 10, "Se": 59, "Te": 27}, "structure": {"method": "A learned potential's quench, last relaxed in r²SCAN+rVV10 by our DFT code.", "cubic_cell_side_angstrom": 14.499, "positions_angstrom": {"As": [[14.09, 5.98, 10.25], [2.41, 7.36, 11.55], [14.48, 10.38, 0.66], [7.95, 9.62, 13.59], [10.58, 0.01, 13.18], [1.03, 9.81, 6.36], [9.55, 10.54, 10.83], [11.88, 11.71, 8.67], [9.9, 7.61, 0.93], [11.09, 7.83, 4.42]], "Se": [[9.03, 6.35, 7.19], [11.58, 6.27, 14.26], [10.48, 12.73, 10.48], [6.75, 5.93, 7.67], [5.42, 8.83, 12.07], [10.01, 4.21, 6.98], [8.66, 12.96, 13.23], [3.93, 10.01, 8.45], [5.83, 0.76, 12.77], [5.48, 3.12, 12.75], [0.88, 6.9, 8.43], [4.32, 6.91, 12.92], [7.11, 9.02, 8.66], [1.66, 10.58, 8.58], [4.63, 12.17, 7.59], [13.09, 2.19, 12.25], [13.2, 2.95, 8.43], [6.29, 2.93, 7.47], [11.95, 12.84, 14.3], [3.28, 7.0, 9.22], [9.55, 9.43, 5.42], [6.01, 5.93, 2.01], [8.21, 3.45, 10.24], [12.26, 9.22, 2.81], [11.54, 4.58, 8.82], [9.67, 1.95, 4.48], [7.23, 3.84, 14.01], [7.27, 10.93, 9.95], [13.3, 0.29, 5.0], [4.82, 3.38, 9.25], [1.95, 11.33, 1.75], [5.73, 0.6, 7.45], [8.7, 1.13, 10.06], [2.37, 1.8, 11.32], [7.99, 7.25, 13.96], [0.23, 11.3, 12.93], [9.89, 1.29, 0.59], [10.69, 12.58, 6.68], [3.76, 0.11, 5.16], [13.33, 8.07, 11.17], [13.15, 10.09, 6.48], [3.65, 12.74, 12.33], [11.65, 11.45, 3.34], [12.72, 7.67, 6.21], [6.43, 2.39, 3.5], [4.59, 10.09, 4.27], [0.61, 12.4, 3.45], [10.66, 9.68, 8.85], [5.68, 12.23, 0.38], [0.61, 8.15, 0.07], [11.96, 4.72, 2.9], [10.21, 9.8, 0.06], [0.73, 4.77, 4.74], [1.15, 4.65, 1.0], [11.68, 0.24, 6.67], [13.5, 14.1, 1.0], [1.64, 12.01, 5.51], [2.4, 10.75, 12.22], [1.28, 5.29, 11.82]], "Te": [[5.53, 8.11, 5.53], [6.31, 0.1, 10.34], [11.17, 6.94, 11.85], [2.9, 14.05, 10.22], [1.6, 1.66, 7.32], [8.63, 3.64, 2.94], [13.4, 2.95, 1.82], [4.6, 13.77, 2.85], [0.43, 6.65, 2.31], [8.06, 13.91, 7.1], [9.16, 10.97, 3.4], [3.26, 1.09, 1.36], [12.66, 1.02, 10.03], [7.76, 13.84, 0.97], [2.11, 1.98, 4.56], [7.45, 6.38, 3.99], [3.28, 6.45, 5.16], [0.73, 1.11, 13.19], [2.58, 8.35, 3.19], [6.19, 7.06, 10.18], [4.46, 3.72, 2.56], [6.29, 9.89, 1.14], [9.33, 4.01, 12.37], [11.63, 0.67, 2.78], [12.79, 4.69, 5.39], [6.51, 11.87, 5.83], [2.6, 4.1, 8.18]]}}, "density": {"method": "The volume that VASP's r²SCAN+rVV10 gave after the learned potential's quench.", "known_error": "It was about 4% under the measured density in 32 chalcogenide glasses and films.", "g_per_cm3": 4.82}, "thermal_conductivity": {"method": "Calculated by the harmonic theory of Allen and Feldman, in r²SCAN+rVV10 without spin, by our plane-wave PAW DFT code. That relaxed the cell's atoms again at its volume, to 0.003 eV/Å, and found its force constants by perturbation theory, at 300 eV and Γ. They were interpolated to 4×4×4 wavevectors. The long-ranged forces of the Born charges are left out in this cell, where the filled and empty levels at that k-point, which may be a defect's, lie within 0.5 eV, and the levels there are smeared by 0.05 eV. A mode's diffusivity sums its couplings to the others by the heat flux, and we gave that sum's delta function a Gaussian's standard deviation of 0.33 meV, which is four spacings of the lower half of the modes. The modes have Bose–Einstein statistics, and the structure is frozen at every temperature. Anharmonicity, the long free paths of sound waves, any electrons' heat and a film's interfaces are left out.", "known_error": "It usually reads low, and it failed its check on changes. For about 35 chalcogenide glasses and films at room temperature, it gave a median of about 0.75 of the measured value, and 0.6 to 1.15 for eight in ten. Most bulk selenides read about 0.7, as did Ge₂Sb₂Te₅, the best-measured film, while one laboratory's films and two Te-rich glasses mostly read high. It followed the changes among bulk Ge–Ga–Se glasses, but among like tellurides it did worse than assuming none. Other temperatures are unchecked, and many such glasses soften or crystallise below 600 K.", "cautions": ["Some of these results are doubtful; see the notes after them."], "at_300_k_w_per_m_k": 0.139, "along_x_y_and_z_at_300_k_w_per_m_k": [0.141, 0.141, 0.136], "by_temperature_w_per_m_k": {"100 K": 0.131, "150 K": 0.136, "200 K": 0.138, "250 K": 0.139, "300 K": 0.139, "400 K": 0.14, "500 K": 0.14, "600 K": 0.14}, "notes_on_the_results": {"cautions": ["In this cell, some interpolated modes away from Γ are imaginary, and are left out."]}}, "run_times": ["r²SCAN+rVV10 relaxation, perturbation theory and Allen–Feldman sums in our DFT code (96 atoms): 1,175 s on 16 vCPUs (AMD EPYC)."]}